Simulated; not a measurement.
{"material": "amorphous SiO₂/largely crystalline HfO₂ with an oxide layer of 75% Sc and 25% Al", "family": "dipole layers between amorphous silica and largely crystalline hafnia", "design": {"dopant": "Sc", "codopant": "Al", "share": 25}, "added_cations_1e14_per_cm2": {"Al": 1.81, "Sc": 5.44}, "method": "Learned potentials made this structure. NEP89 quenched the two films, and PET-MAD relaxed them, and then, with every mass set to 25 u, melted the middle of the stack at 5000 K, held it at 3200 K for 4.5 ps, cooled it to 1400 K in 9 ps and then to 100 K, and relaxed it. r²SCAN at 500 eV (PAW, Γ point, dipole correction) then relaxed it for up to 12 steps, towards 0.12 eV/Å. Atoms tagged 0 stayed where the potentials put them, and those tagged 2 moved as one body. The undoped stacks' and crystalline oxides' values were calculated beforehand in the DFT code, with the same PAW files. A threshold shift is the vacuum step of a blank, which is the same stack with a layer of HfO₂, less this stack's.", "check_against_measurements": "This method missed its check: for six elements, differences between mean shifts were 0.32 V off, where 0.25 was allowed and predicting no change gives 0.44. That supports a large change's direction, and not its size. The other quantities are unchecked. Measured with Al alone, in other stacks: +40 mV for each 10¹⁴/cm² (Suarez-Segovia et al., IEEE Electron Device Letters), and +0.12 V for 0.56 nm of its oxide (Zheng et al., IEEE Transactions on Electron Devices, 2022). Measured with Sc alone, in other stacks: −0.05 V for a whole film of its oxide, with fixed charge taken out (Adachi et al., ECS Transactions 11(4), 157, 2007).", "limits": "There is no silicon channel, gate metal or fixed charge, and the layer was put at the interface by hand. The potentials have no explicit long-range electrostatics. PET-MAD's energies favour large dipoles more than r²SCAN's do, so it probably exaggerates differences between layers. The slab's free faces can set its gap. The melt's height is fixed by an assumed volume for each oxide, which the added thickness mostly repeats.", "note": "This is one small glass. Its step scatters from glass to glass by 0.6 to 1.2 V, depending on the layer, so only the mean of many is a prediction. A state's shares are as the DFT code divides it among the atoms, and another division would give other shares.", "zero_of_the_shifts": "The blank only adds HfO₂ to HfO₂, which should shift nothing, yet its vacuum step lies 0.26 ± 0.05 V from that of the stack with no layer, for an unknown cause. So the zero of these shifts is unsure by about that much, and those from the blank were mostly more negative than the measured ones. This layer's mean shift is negative from the blank and positive from the stack with no layer, so the calculation doesn't show which way it moves a threshold.", "threshold_shift_of_all_cells_V": {"mean": -0.063, "standard_error": 0.067, "cells": 127, "mean_from_the_stack_with_no_layer": 0.198}, "r2SCAN": {"vacuum_step_hafnia_less_silica_eV": -0.857, "slab_gap_eV": 4.112, "highest_filled_state_shares": {"O": 0.94, "Si": 0.0, "Hf": 0.06, "Sc": 0.0, "Al": 0.0}, "lowest_empty_state_shares": {"O": 0.3, "Si": 0.01, "Hf": 0.28, "Sc": 0.41, "Al": 0.0}, "threshold_shift_V": -0.159, "largest_force_left_eV_per_angstrom": 0.433, "dopants": {"Al": {"effective_coordination_number": 3.93, "oxygen_bond_angstrom": 1.784, "share_of_its_oxygens_on_Si": 0.5, "share_of_its_oxygens_on_Hf": 0.25}, "Sc": {"effective_coordination_number": 4.56, "oxygen_bond_angstrom": 2.05, "share_of_its_oxygens_on_Si": 0.38, "share_of_its_oxygens_on_Hf": 0.62}}, "Si_O_Si_bridges": 39, "oxygens_on_one_Si": 18, "O_O_bonds": 0}, "structure_from_the_learned_potentials": {"cell_angstrom": [10.5, 10.5, 29.0], "elements": "O Si O O O Si Si Si Si O O Si O O O O Si O O O O O O Si O Si O O O O O Si O O O O Si O O Si O O Si O Si Si O O O Si Si Si Si O Si Si O Si O O O Si Si O O O O O O O O O O Hf O O O Hf Hf Hf O O O Hf O O O O Hf Hf Hf Hf O Hf Hf O O O O O Hf Hf O O O Hf Hf Hf O O O O O O O Hf O O O O O O O Hf O O Hf Hf Hf O O Hf O O O O Hf O O O O O O Hf O Sc O O Sc O Al Al O O O O O Sc O Sc O O Sc Sc", "tags": "10011101111111000001100011010111011110101011100001010001110100000111000122221112212121111111212211222121222122221112111221121212211122112211221211111111111111111111", "positions_angstrom": [[3.782, 1.417, 12.464], [4.524, 10.298, 5.996], [1.972, 4.996, 6.542], [3.158, 10.172, 10.1], [2.512, 2.606, 10.334], [2.398, 1.856, 11.789], [3.104, 3.962, 7.112], [8.068, 3.744, 13.371], [6.819, 10.114, 10.577], [0.953, 8.665, 10.308], [8.6, 4.965, 12.461], [3.521, 8.478, 17.021], [1.718, 3.017, 12.753], [7.446, 3.277, 10.57], [4.598, 0.019, 7.634], [3.506, 0.895, 5.333], [0.924, 6.164, 7.007], [7.426, 4.479, 6.389], [9.435, 8.549, 8.706], [0.611, 5.447, 12.48], [6.281, 1.014, 11.288], [1.912, 10.171, 6.937], [0.801, 6.593, 8.576], [9.848, 1.529, 6.34], [3.818, 8.165, 18.572], [9.685, 6.132, 12.123], [3.828, 8.836, 5.772], [4.684, 8.229, 15.946], [4.62, 3.964, 6.445], [8.235, 4.032, 19.912], [2.906, 4.996, 11.322], [10.471, 7.603, 9.537], [3.237, 8.404, 8.29], [4.884, 3.398, 10.768], [4.556, 7.293, 10.855], [5.954, 1.184, 15.411], [2.038, 9.56, 11.079], [7.57, 10.186, 7.589], [5.671, 6.973, 13.154], [2.565, 8.672, 6.816], [10.452, 6.332, 16.794], [9.697, 3.078, 6.747], [6.213, 2.636, 11.377], [7.05, 8.828, 11.528], [6.99, 10.498, 15.956], [2.15, 1.126, 6.216], [9.974, 0.565, 7.653], [9.91, 5.659, 6.623], [6.497, 2.114, 6.976], [3.471, 3.931, 10.13], [7.138, 0.727, 6.406], [0.692, 7.733, 16.629], [8.919, 4.444, 7.095], [8.658, 4.427, 8.713], [4.135, 9.626, 8.919], [7.308, 4.601, 9.621], [5.61, 9.562, 9.614], [1.96, 4.619, 12.682], [6.092, 4.233, 8.591], [2.466, 8.71, 12.435], [2.488, 2.455, 7.112], [8.942, 10.105, 8.471], [6.124, 3.7, 7.048], [1.508, 7.546, 6.333], [8.492, 1.073, 5.561], [7.005, 5.959, 10.425], [8.277, 0.037, 9.91], [9.742, 6.612, 10.577], [3.309, 4.565, 8.577], [6.03, 0.002, 5.46], [0.724, 1.404, 5.483], [1.46, 0.47, 11.783], [3.58, 2.69, 21.849], [5.33, 3.807, 22.131], [0.083, 5.217, 21.649], [5.323, 5.178, 23.6], [2.772, 5.346, 13.886], [7.033, 10.261, 19.418], [7.398, 5.973, 19.743], [7.082, 1.224, 23.24], [7.08, 10.468, 21.658], [6.717, 9.945, 17.446], [1.828, 10.428, 23.612], [6.045, 3.375, 15.793], [7.077, 7.941, 21.841], [7.69, 3.203, 17.121], [1.946, 9.453, 20.047], [2.416, 0.515, 14.98], [8.715, 5.231, 16.624], [3.755, 10.236, 19.447], [0.252, 5.359, 19.472], [1.894, 1.296, 16.932], [3.568, 5.218, 21.649], [6.722, 2.854, 19.016], [8.833, 3.806, 22.133], [8.826, 5.181, 23.6], [10.037, 4.129, 17.863], [2.506, 3.176, 16.972], [8.835, 10.428, 23.61], [5.33, 10.429, 23.613], [5.327, 9.059, 22.141], [3.502, 3.369, 18.873], [3.577, 10.466, 21.657], [2.316, 7.498, 16.508], [0.082, 2.691, 21.851], [3.573, 6.469, 23.234], [1.83, 3.808, 22.137], [0.112, 9.849, 19.405], [0.081, 10.469, 21.653], [0.076, 7.943, 21.844], [5.334, 2.371, 23.66], [1.822, 7.621, 23.664], [9.237, 6.622, 19.666], [1.867, 3.962, 19.977], [8.191, 1.395, 19.033], [3.581, 1.222, 23.24], [5.295, 5.362, 15.653], [5.404, 9.275, 20.1], [3.553, 5.287, 18.046], [1.832, 2.371, 23.667], [5.328, 7.619, 23.662], [1.632, 6.685, 19.607], [5.21, 3.869, 20.016], [7.075, 6.472, 23.229], [7.269, 5.732, 17.774], [7.072, 5.217, 21.645], [3.652, 6.427, 19.675], [8.828, 9.059, 22.137], [0.082, 1.22, 23.241], [0.208, 1.901, 15.909], [3.163, 10.066, 17.278], [6.126, 7.149, 15.09], [7.084, 2.692, 21.846], [8.823, 7.621, 23.661], [8.088, 6.932, 15.452], [2.901, 1.468, 18.844], [1.826, 9.059, 22.137], [3.575, 7.942, 21.85], [5.218, 3.148, 17.56], [5.549, 1.196, 19.424], [1.826, 5.179, 23.611], [8.831, 2.372, 23.667], [0.392, 0.98, 18.339], [0.076, 6.473, 23.234], [7.766, 4.32, 14.889], [9.426, 2.198, 17.575], [7.025, 9.249, 14.889], [6.556, 3.161, 12.932], [8.959, 8.573, 14.415], [0.387, 8.446, 15.187], [9.579, 1.326, 14.676], [6.247, 7.268, 11.337], [5.566, 6.676, 19.952], [9.082, 2.533, 13.55], [8.772, 9.304, 19.986], [9.404, 7.448, 12.964], [0.286, 8.774, 17.777], [4.166, 1.299, 14.355], [8.449, 0.744, 15.936], [3.336, 4.782, 15.918], [9.961, 10.36, 13.8], [4.19, 3.124, 14.961], [3.685, 6.921, 12.408], [1.305, 9.758, 13.911]]}, "structure_after_r2SCAN": {"cell_angstrom": [10.5, 10.5, 29.0], "elements": "O Si O O O Si Si Si Si O O Si O O O O Si O O O O O O Si O Si O O O O O Si O O O O Si O O Si O O Si O Si Si O O O Si Si Si Si O Si Si O Si O O O Si Si O O O O O O O O O O Hf O O O Hf Hf Hf O O O Hf O O O O Hf Hf Hf Hf O Hf Hf O O O O O Hf Hf O O O Hf Hf Hf O O O O O O O Hf O O O O O O O Hf O O Hf Hf Hf O O Hf O O O O Hf O O O O O O Hf O Sc O O Sc O Al Al O O O O O Sc O Sc O O Sc Sc", "tags": "10011101111111000001100011010111011110101011100001010001110100000111000122221112212121111111212211222121222122221112111221121212211122112211221211111111111111111111", "positions_angstrom": [[3.563, 1.248, 12.353], [4.524, 10.298, 5.996], [1.972, 4.996, 6.542], [3.133, 10.198, 10.05], [2.413, 2.591, 10.223], [2.232, 1.81, 11.656], [3.104, 3.962, 7.112], [7.978, 3.928, 13.118], [6.825, 10.134, 10.605], [0.968, 8.618, 10.252], [8.406, 5.3, 12.384], [3.017, 8.759, 16.578], [1.645, 2.992, 12.647], [7.389, 3.398, 10.639], [4.598, 0.019, 7.634], [3.506, 0.895, 5.333], [0.924, 6.164, 7.007], [7.426, 4.479, 6.389], [9.435, 8.549, 8.706], [0.431, 5.248, 12.161], [6.311, 1.045, 11.304], [1.912, 10.171, 6.937], [0.801, 6.593, 8.576], [9.848, 1.529, 6.34], [3.144, 8.378, 18.136], [9.675, 6.232, 11.981], [3.828, 8.836, 5.772], [4.195, 8.281, 15.605], [4.62, 3.964, 6.445], [7.513, 4.364, 19.368], [2.873, 4.967, 11.244], [10.461, 7.604, 9.501], [3.237, 8.404, 8.29], [4.804, 3.301, 10.695], [4.408, 7.397, 10.801], [5.392, 1.201, 15.136], [1.985, 9.596, 11.01], [7.57, 10.186, 7.589], [5.494, 7.07, 13.067], [2.565, 8.672, 6.816], [9.944, 6.813, 16.873], [9.697, 3.078, 6.747], [6.139, 2.66, 11.358], [7.065, 8.833, 11.601], [6.565, 10.639, 15.577], [2.15, 1.126, 6.216], [9.974, 0.565, 7.653], [9.91, 5.659, 6.623], [6.497, 2.114, 6.976], [3.406, 3.888, 10.089], [7.138, 0.727, 6.406], [0.065, 8.225, 16.372], [8.919, 4.444, 7.095], [8.658, 4.427, 8.713], [4.135, 9.626, 8.919], [7.288, 4.669, 9.602], [5.616, 9.563, 9.654], [1.833, 4.598, 12.51], [6.092, 4.233, 8.591], [2.363, 8.804, 12.396], [2.488, 2.455, 7.112], [8.942, 10.105, 8.471], [6.124, 3.7, 7.048], [1.508, 7.546, 6.333], [8.492, 1.073, 5.561], [6.874, 6.046, 10.321], [8.272, 0.021, 9.916], [9.586, 6.633, 10.424], [3.309, 4.565, 8.577], [6.03, 0.002, 5.46], [0.724, 1.404, 5.483], [1.234, 0.486, 11.534], [3.011, 3.012, 21.418], [4.761, 4.128, 21.7], [-0.486, 5.538, 21.218], [4.754, 5.499, 23.169], [2.48, 5.472, 13.714], [6.478, 10.532, 19.003], [6.778, 6.262, 19.241], [6.514, 1.545, 22.809], [6.512, 10.789, 21.227], [6.398, 10.066, 17.07], [1.26, 10.749, 23.181], [5.757, 3.414, 15.259], [6.508, 8.262, 21.41], [7.092, 3.646, 16.845], [1.353, 9.782, 19.655], [1.677, 0.506, 14.666], [8.301, 5.593, 16.269], [3.195, 10.442, 19.026], [-0.274, 5.787, 18.991], [1.244, 1.374, 16.61], [2.999, 5.539, 21.218], [6.064, 3.107, 18.555], [8.264, 4.127, 21.702], [8.258, 5.502, 23.17], [9.553, 4.435, 17.441], [2.022, 3.179, 16.492], [8.266, 10.75, 23.179], [4.761, 10.75, 23.182], [4.758, 9.38, 21.71], [2.906, 3.504, 18.42], [3.008, 10.788, 21.226], [1.65, 8.131, 15.919], [-0.487, 3.012, 21.42], [3.004, 6.79, 22.803], [1.262, 4.13, 21.706], [-0.458, 10.356, 19.104], [-0.487, 10.79, 21.222], [-0.493, 8.264, 21.413], [4.765, 2.692, 23.229], [1.254, 7.942, 23.233], [8.611, 6.902, 19.34], [1.366, 4.346, 19.503], [7.566, 1.695, 18.57], [3.012, 1.543, 22.809], [5.083, 5.358, 15.195], [4.86, 9.52, 19.663], [2.953, 5.466, 17.541], [1.264, 2.692, 23.236], [4.759, 7.94, 23.231], [1.1, 7.078, 19.258], [4.562, 4.138, 19.554], [6.506, 6.793, 22.798], [6.748, 6.427, 17.136], [6.504, 5.538, 21.214], [3.056, 6.562, 19.216], [8.259, 9.38, 21.706], [-0.487, 1.541, 22.81], [-0.339, 2.048, 15.559], [2.902, 10.396, 16.819], [5.847, 7.236, 15.076], [6.515, 3.013, 21.416], [8.254, 7.942, 23.23], [7.834, 7.004, 14.822], [2.24, 1.644, 18.52], [1.257, 9.38, 21.706], [3.007, 8.263, 21.419], [4.634, 3.369, 17.023], [4.916, 1.423, 18.932], [1.258, 5.5, 23.18], [8.262, 2.693, 23.236], [-0.243, 1.515, 18.099], [-0.493, 6.794, 22.803], [7.726, 4.311, 14.681], [8.837, 2.539, 17.111], [6.642, 9.348, 14.591], [6.397, 3.287, 12.896], [8.38, 8.701, 13.674], [-0.563, 8.748, 14.998], [9.194, 1.443, 14.217], [6.088, 7.301, 11.295], [4.951, 6.935, 19.475], [8.982, 2.711, 13.047], [8.235, 9.629, 19.573], [9.796, 7.606, 12.753], [-0.059, 9.479, 17.369], [3.554, 1.27, 14.29], [7.854, 1.153, 15.409], [3.125, 4.722, 15.586], [9.456, 10.46, 13.325], [3.865, 3.177, 14.485], [3.539, 7.034, 12.389], [0.722, 9.586, 13.663]]}, "run_times": ["melt and quench of 2 cells with the learned potential PET-MAD, 64 runs (164 atoms): 2,057 to 5,938 s each on 4 vCPUs (AMD EPYC, Intel Xeon).", "r²SCAN relaxation, 128 runs (164 atoms): 103 to 852 s each on 16 vCPUs (AMD EPYC, Intel Xeon).", "HSE06 single point, 4 runs (164 atoms): 403 to 654 s each on 16 vCPUs (AMD EPYC)."]}